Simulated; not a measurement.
{"formula": "SnSe2", "space_group": "P6_3mc", "property": "Pockels effect", "method": {"name": "r²SCAN perturbation theory for χ⁽²⁾, the Raman tensors and the Born charges, and r²SCAN+rVV10 finite displacements for the vibrations at Γ, in a clamped cell at 0 K and at low optical frequency", "program": "The DFT code, with our own scripts for combining those by Veithen, Gonze and Ghosez's formula", "known_error": "In our tests on three crystals whose gaps in r²SCAN are under 1.5 eV, CdSe's r was 0.9 times the measured one, GaAs's 1.4 times, and CuCl's had the wrong sign."}, "notes": ["r is in Voigt's notation, with x along a and z along c. Symmetry gives the entries that aren't listed, and all change sign in the inverted crystal.", "Each largest value is over all polarisations of the light and directions of the field. The field's sense, which isn't given, is the one that makes r positive, and its parts' signs follow that.", "A field E changes the refractive index n by −n³rE/2.", "Where a cation has a lone pair, as Pb, Bi and Sn can, r²SCAN can greatly overstate the polar distortion, as it did in PbTiO₃ and Sn₂P₂S₆.", "The values leave out spin–orbit coupling."], "caution": "The crystal's structure or ground state is in some doubt; see the notes after the results.", "values": {"largest_r_pm_per_V": 3.14, "largest_n3r_pm_per_V": 83.3, "largest_n3r_over_the_permittivity_along_the_field_pm_per_V": 7.91, "of_the_largest_r": {"light_polarised": "at θ = 48° from z, at any φ", "field": "at θ = 57° from z and at the light's φ", "electrons_part_pm_per_V": 2.92, "ions_part_pm_per_V": 0.22, "clamped_permittivity_along_the_field": 16.9, "vibrations_that_give_most": [{"frequency_cm-1": 148, "part_pm_per_V": 0.08, "kinetic_energy": "57% on Sn and 43% on Se"}, {"frequency_cm-1": 188, "part_pm_per_V": 0.05, "kinetic_energy": "100% on Se"}, {"frequency_cm-1": 251, "part_pm_per_V": 0.05, "kinetic_energy": "57% on Sn and 43% on Se"}]}, "of_the_largest_n3r": {"light_polarised": "at θ = 56° from z, at any φ", "field": "at θ = 54° from z and at the light's φ", "refractive_index": 3.01, "r_pm_per_V": 3.05, "electrons_part_pm_per_V": 2.85, "ions_part_pm_per_V": 0.2, "vibrations_that_give_most": [{"frequency_cm-1": 148, "part_pm_per_V": 0.07, "kinetic_energy": "57% on Sn and 43% on Se"}, {"frequency_cm-1": 188, "part_pm_per_V": 0.05, "kinetic_energy": "100% on Se"}]}, "of_the_largest_n3r_over_the_permittivity": {"light_polarised": "at θ = 90° from z, at any φ", "field": "along c", "refractive_index": 3.151, "r_pm_per_V": 2.05, "electrons_part_pm_per_V": 1.93, "ions_part_pm_per_V": 0.12, "clamped_permittivity_along_the_field": 8.1, "vibrations_that_give_most": [{"frequency_cm-1": 251, "part_pm_per_V": 0.06, "kinetic_energy": "57% on Sn and 43% on Se"}, {"frequency_cm-1": 188, "part_pm_per_V": 0.05, "kinetic_energy": "100% on Se"}]}, "r_pm_per_V": {"r51": 2.66, "r13": 2.05, "r33": 1.26}, "electrons_parts_pm_per_V": {"r51": 2.52, "r13": 1.93, "r33": 0.98}, "ions_parts_pm_per_V": {"r51": 0.14, "r13": 0.12, "r33": 0.28}, "refractive_indices_for_light_polarised": {"across c": 3.151, "along c": 2.756}}, "measured": ["Measured on SnSe2 (P-3m1): refractive index 3.26 (in the basal plane).", "Measured on SnSe2 (P-3m1): refractive index 2.88 (along c)."], "structure": {"cell": {"a": 3.825, "c": 12.457}, "sites": [["Sn", "2b", "1/3", "2/3", 0], ["Se", "2a", 0, 0, 0.1267], ["Se", "2b", "1/3", "2/3", 0.3735]], "relaxed_in": "r²SCAN+rVV10", "starting_structure": "a calculated one from the Alexandria database"}, "ground_state": {"method": "r²SCAN+rVV10", "program": "dft", "energy_above_hull_meV_per_atom": 0, "magnetic_order": "none"}, "notes_on_the_results": {"notes": ["The electrons' response keeps r²SCAN's own gap, which is about 0.8 eV on its k-mesh, though a mesh can miss the band edges. The cell is clamped, as above its acoustic resonances, so the part that a piezoelectric strain adds is left out.", "The remaining notes are on the crystal's structure and ground state.", "At its size, the gap in r²SCAN+rVV10 is typically 20 to 40% too narrow, by our tests, and can be under half the real one."]}, "run_times": {"this_property": ["r²SCAN DFPT Raman tensors and χ⁽²⁾ with their ground state (6 atoms, 72 k-points, 980-point k-mesh for the density and further k-points of its own for the field's response): 5.7 min on 16 vCPUs (AMD EPYC).", "r²SCAN+rVV10 finite-difference Γ-point phonons with their ground state (6 atoms, 192 k-points): 35 s on 16 vCPUs (AMD EPYC).", "r²SCAN DFPT permittivity and Born charges with their ground state (6 atoms, 192 k-points, 576-point k-mesh for the density and further k-points of its own for the field's response): 1.7 min on 4 vCPUs (AMD EPYC).", "Together these used 1.8 vCPU-hours."]}}